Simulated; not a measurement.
{"property": "XPS core-level shifts at a defect", "host": "monoclinic HfO₂", "formula": "HfO2", "space_group": "P2_1/c", "defect": "Pd on a site of Hf", "symbol": "Pd_Hf(-2)", "charge": -2, "series": ["Core-level shifts of the host's atoms around a guest on a site of Hf in monoclinic HfO₂"], "method": "Every value is calculated by DFT, and not measured, in the plane-wave PAW program VASP 6.6.1. The cell has 144 sites, on a lattice from r²SCAN in our DFT code, with one mean-value k-point, a cutoff of 410 eV and the PAW files Hf_sv_GW, O and Pd. The start is the lowest state of this charge in an earlier search of many sites, shapes and spins, in r²SCAN and HSE06. Its relaxation is in the meta-GGA r²SCAN, as a closed shell. That state's bonds, charges and core levels are used to choose at most three atoms, within 5.5 Å of the defect. On that structure, r²SCAN, the screened hybrid HSE06 and the GGA PBEsol give each one's binding energy as the difference of two total energies (ΔSCF), without and with a whole core hole. Its electron leaves the cell, the valence electrons relax, and the atoms and the other core electrons are held. The hole has no spin, and there is no spin–orbit coupling. Such an energy holds a constant of the PAW file, so only its shift is given, from a reference in the same supercell. Our own code aligns each cell with the perfect one by its far atoms' core levels, and takes out the potential of a charged defect's images, as Kumagai and Oba's point charges (Phys. Rev. B 89, 195205) in the crystal's calculated static permittivity. Bader charges are from critic2, with the smooth valence density summed in the whole density's basins, so they can differ from all-electron ones. The warm-ups start from neutral atoms' density, which in a charged cell draws a harmless warning from VASP's mixer (BRMIX).", "definitions": "A positive shift is to a higher binding energy. It's that between two peaks of one sample, with one Fermi level, in the limit of few defects. A defect that moves the Fermi level also moves all the peaks together, which isn't counted. A charged defect's own potential is counted, with no screening by free carriers or by a nearby defect of the other sign. The initial-state part is from the Kohn–Sham core level in the ground state, and the screening part is the rest, which is negative where the electrons screen the hole better than at the reference. The final state is the one that an SCF with a closed shell reached, and there are no satellites, widths or intensities. Few atoms lie beside a dilute defect, so a shift doesn't show that its peak could be seen. A small v is a vacancy.", "lab_check": "This method missed its lab check, whose mark was a mean miss of 25%. On 36 shifts of a host's atom with one or two known bonds changed, r²SCAN's mean miss was 0.63 eV, or 56% of the measured shifts' mean size (59% in HSE06 and 52% in PBEsol). Of the 34 that were measured at 0.3 eV or more, it gave 33 the right sign and 1 almost no shift, but it gave the smaller shift of Si–H in silicon the wrong sign. All are lines of O, C, Si, Ge or As, so no metal's line was checked, and none was measured at a lone defect in a bulk crystal. They are of the same bond at a surface, at an interface or in a film, where its strain, screening and charge differ. Our shift was too large in 13 of the 14 where our defect was charged (mostly O–H), and too small in 15 of the 22 where it was neutral. On 6 shifts between two forms of a guest, mostly in heavily doped or implanted samples, r²SCAN's mean miss was 2.55 eV (89%), with every sign right. Most of that miss is from two shifts in SiO₂ between forms of opposite charge, which it made about 2.5 times too large.", "known_error": "In our tests in r²SCAN, a cell about twice as large moved 35 shifts at 16 charged defects by a mean 0.02 eV (1.5% of their mean size) and at most 0.08, and 12 shifts at 6 neutral ones by a mean 0.04 eV (6%) and at most 0.15, at a deep defect in silicon. A cutoff of 600 eV with harder PAW files for the light elements moved 20 shifts by a mean 0.01 eV (0.7%). Like atoms' core levels in the perfect cells differ by up to 0.04 eV, and mostly by under 0.01, so a shift of under 0.1 eV means little. Searching 47 defects again, with three times the random moves, found a state that was over 0.1 eV lower at 5 of their 154 stable charges (3%), all in oxides.", "notes": ["Pd's own line isn't given, as this defect is the reference for Pd's other forms in this crystal.", "In our tests on a few gas molecules, this PAW file for Hf, with its frozen core, made Hf 4f shifts from the HfO₂ molecule's line about 0.3 eV (19%) larger than all-electron ΔSCF's in PySCF."], "lines": [{"line": "O 1s", "atom": "O2", "which": "the O whose bonds the defect changes most, or one of several such, which is on or near a site of its own, 2.0 Å from the nearest part of the defect", "neighbours_in_r²SCAN": "1 Pd at 1.97 Å and 2 Hf at 1.99 to 2.12 Å", "Bader_charge_in_r²SCAN_e": -1.16, "against": "the line of O on the same kind of site in the perfect crystal", "shift_eV": {"r²SCAN": -0.54, "HSE06": -0.56, "PBEsol": -0.48}, "shift_from_the_mean_line_of_all_its_sites_eV": {"r²SCAN": -0.79, "HSE06": -0.82, "PBEsol": -0.71}, "agreement_between_methods": "The three methods agree on the sign. They span 0.08 eV, or 15% of their mean size.", "parts_in_r²SCAN_eV": {"initial_state": -0.25, "screening": -0.29}, "alignment_and_images_included_in_r²SCAN_eV": -0.4, "reference_sites_in_r²SCAN": [{"share": 0.5, "neighbours": "4 Hf at 2.14 to 2.25 Å", "Bader_charge_e": -1.35, "shift_from_the_mean_eV": 0.24}, {"is_this_atom's": true, "share": 0.5, "neighbours": "3 Hf at 2.04 to 2.14 Å", "Bader_charge_e": -1.29, "shift_from_the_mean_eV": -0.24}]}, {"line": "O 1s", "atom": "O10", "which": "of the O at and around the defect, the one with the largest initial-state shift, which is on or near a site of its own, 3.1 Å from the nearest part of the defect", "neighbours_in_r²SCAN": "3 Hf at 2.03 to 2.15 Å", "Bader_charge_in_r²SCAN_e": -1.3, "against": "the line of O on the same kind of site in the perfect crystal", "shift_eV": {"r²SCAN": -1.21, "HSE06": -1.25, "PBEsol": -1.17}, "shift_from_the_mean_line_of_all_its_sites_eV": {"r²SCAN": -0.96, "HSE06": -0.99, "PBEsol": -0.94}, "agreement_between_methods": "The three methods agree on the sign. They span 0.08 eV, or 7% of their mean size.", "parts_in_r²SCAN_eV": {"initial_state": -1.15, "screening": -0.06}, "alignment_and_images_included_in_r²SCAN_eV": -0.39, "reference_sites_in_r²SCAN": [{"is_this_atom's": true, "share": 0.5, "neighbours": "4 Hf at 2.14 to 2.25 Å", "Bader_charge_e": -1.35, "shift_from_the_mean_eV": 0.24}, {"share": 0.5, "neighbours": "3 Hf at 2.04 to 2.14 Å", "Bader_charge_e": -1.29, "shift_from_the_mean_eV": -0.24}]}, {"line": "Hf 4f", "atom": "Hf17", "which": "of the Hf at and around the defect, the one with the largest initial-state shift, which is on or near a site of its own, 4.0 Å from the nearest part of the defect", "neighbours_in_r²SCAN": "7 O at 1.95 to 2.28 Å", "Bader_charge_in_r²SCAN_e": 2.62, "against": "the line of Hf in the perfect crystal", "shift_eV": {"r²SCAN": -0.75, "HSE06": -0.77, "PBEsol": -0.72}, "agreement_between_methods": "The three methods agree on the sign. They span 0.05 eV, or 7% of their mean size.", "parts_in_r²SCAN_eV": {"initial_state": -0.72, "screening": -0.03}, "alignment_and_images_included_in_r²SCAN_eV": -0.37, "reference_sites_in_r²SCAN": [{"neighbours": "7 O at 2.04 to 2.25 Å", "Bader_charge_e": 2.65}]}], "structure_in_r²SCAN": {"shape": "One Pd lies 0.78 Å from a 7-fold site of Hf, with 4 O at 1.97 to 2.05 Å.", "largest_force_eV_per_Å": 0.04, "nearest_and_most_shifted_atoms": {"columns": "atom, x, y and z (Å from the defect's middle), Bader charge (e), and initial-state shift (eV; Hf 4f and O 1s) from its own site in the perfect crystal, or for one of the defect's own atoms from its reference", "rows": ["Pd1 0.000 0.000 0.000 +0.89 –", "O2 0.873 -1.760 0.089 -1.16 -0.25", "O3 -1.002 1.580 -0.736 -1.24 -0.22", "O4 1.521 0.960 0.913 -1.18 -0.21", "O5 -1.459 -1.093 -0.943 -1.24 +0.03", "Hf6 0.178 -2.221 -1.863 +2.63 -0.31", "O7 0.430 -0.687 2.848 -1.23 -1.07", "O8 -1.513 1.651 2.000 -1.28 -0.96", "O9 1.371 -0.739 -2.624 -1.30 -0.30", "O10 -2.062 -1.289 1.867 -1.30 -1.15", "Hf11 -2.076 0.416 -2.321 +2.63 -0.31", "O12 1.890 1.930 -1.644 -1.30 -0.32", "Hf13 2.066 0.352 2.854 +2.63 -0.59", "Hf14 0.141 2.996 -1.887 +2.64 -0.36", "Hf15 -2.456 -2.583 0.348 +2.65 -0.46", "Hf16 -2.507 2.540 0.344 +2.65 -0.52", "Hf17 -0.745 -2.165 3.327 +2.62 -0.72", "Hf18 -2.878 0.370 2.875 +2.65 -0.56", "Hf19 -0.734 2.992 3.328 +2.63 -0.51"]}, "primitive_cell_Å": ["5.1136 0.0000 -0.0068", "0.0000 5.1816 0.0000", "-0.8647 0.0000 5.2237"], "supercell_matrix": [[-1, 2, -1], [1, 2, 1], [2, -1, -1]], "nearest_image_Å": 12.4}, "run_times": ["r²SCAN relaxation in VASP, with core levels and a triplet's single point (144 atoms): 865 s on 16 vCPUs (AMD EPYC).", "r²SCAN relaxation of the perfect cell in VASP, with core levels and Bader charges (144 atoms): 341 s on 16 vCPUs (AMD EPYC).", "r²SCAN single point in VASP, and its Bader charges in critic2, 2 runs (144 atoms): 274 to 291 s each on 16 vCPUs (AMD EPYC).", "r²SCAN single points without a core hole and with each, in VASP, from a semilocal warm-up, 3 runs (144 atoms): 580 to 2,070 s each on 16 vCPUs (AMD EPYC).", "HSE06 single point without a core hole, in VASP, from a semilocal warm-up, 2 runs (144 atoms): 1,096 to 1,698 s each on 16 vCPUs (AMD EPYC, Intel Xeon).", "HSE06 single point with a core hole, in VASP, from a semilocal warm-up, 6 runs (144 atoms): 1,254 to 1,809 s each on 16 vCPUs (AMD EPYC, Intel Xeon).", "PBEsol single points without a core hole and with each, in VASP, from a semilocal warm-up, 3 runs (144 atoms): 370 to 1,057 s each on 16 vCPUs (AMD EPYC).", "PBEsol single point without a core hole, in VASP, from a semilocal warm-up (144 atoms): 222 s on 16 vCPUs (AMD EPYC)."]}